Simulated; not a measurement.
{"material": "amorphous Zr₈₂Al₁₂La₆ oxide", "family": "amorphous high-κ oxides", "design": {"base": "Zr", "second": "La", "second_percent": 6, "third": "Al", "third_percent": 12, "fourth": null, "fourth_percent": 0, "nitrogen": 0}, "nominal_atomic_percent": {"Al": 4.12, "La": 2.06, "O": 65.64, "Zr": 28.18}, "method": "One cell of this glass, which learned potentials quenched from the melt and DFT then relaxed. One cell's values scatter about the glass's. Springs kept the hot anions from pairing. So fast a quench leaves more disorder than a real glass has, and the composition may really crystallise or unmix. VASP then calculated the cells in r²SCAN+rVV10 at one k-point, without spin. A cell counts as relaxed if no force is over 0.15 eV/Å. A learned potential proposes how the ions follow a strain or a field, and directions in which it slides are pinned. That can leave one cell's modulus a fifth too high. The moduli are Voigt's averages, an upper bound. Neighbours are counted within 1.32 times the cation's usual distance to its three nearest anions, and their means are over the cations. The mean bond length averages each kind of bond's median. The formation energy is from the elements' crystals and molecules, whose runs had their own cutoff and k-meshes, with no correction. The electrons' responses are plain r²SCAN's. The spectrum is of independent electrons on a finer mesh, with the empty bands raised by HSE06's shift. Tauc's line is fitted where α is 30,000 to 200,000 per cm, and no gap is given where it ends well below the cells' lowest transitions. The index is at 633 nm, from ε∞ in a finite field, with that spectrum's dispersion.", "check_against_measurements": {"summary": "Against measurements on dense films and bulk glasses of oxides and oxynitrides, this method's mean error, and its root-mean-square error in a change, were: density 1% low and 5% (45 cases); Young's modulus 18% low and 21% (29 cases); index 1% high and 3% (34 cases); dielectric constant κ 3% low and 37% (76 cases); Tauc gap 13% low and 23% (31 cases, and 1 with no value). Over amorphous materials of all sorts, they were 1% high and 2% for 50 bond lengths, and 1% high and 13% for 53 coordination numbers. No formation energy or thermal conductivity was compared.", "properties": {"density": {"bar": "met", "least_change_taken_as_resolved": "12%"}, "Young's modulus": {"bar": "missed, with an error in a change of 21% (23% among films), against a bar of 11% and 64% for predicting no change", "least_change_taken_as_resolved": "26%"}, "refractive index": {"bar": "missed, with an error in a change of 4.1% among films, against a bar of 3.5% and 19% for predicting no change", "least_change_taken_as_resolved": "7%"}, "dielectric constant κ": {"bar": "missed, with an error in a change of 37% (45% among films), against a bar of 15% and 90% for predicting no change", "least_change_taken_as_resolved": "57%"}, "Tauc gap": {"bar": "missed, with an error in a change of 23%, against a bar of 9% and 39% for predicting no change", "least_change_taken_as_resolved": "26%"}, "mean bond length": {"bar": "missed, with an error in a change of 2.7% among films, against a bar of 2% and 22% for predicting no change", "least_change_taken_as_resolved": "4%"}, "mean coordination number": {"bar": "missed, with an error in a change of 13% (15% among films), against a bar of 10% and 69% for predicting no change", "least_change_taken_as_resolved": "17%"}}}, "known_limit": "In the comparison with measurements, five of nine films with much La or Zr had a calculated κ of 1.6 to 1.8 times the measured one, though two of LaLuO₃ had a third too little. So a rise in κ that comes from adding either may not be real.", "atoms_in_the_cell": {"Al": 4, "La": 2, "O": 65, "Zr": 28}, "density_g_per_cm3": 5.263, "youngs_modulus_gpa": 121.151, "mean_coordination": 6.412, "mean_bond_length_angstrom": 2.14, "formation_energy_ev_per_atom": -3.604, "static_dielectric_constant": 21.376, "refractive_index": 2.126, "tauc_gap_ev": 5.054, "bulk_modulus_gpa": 126.226, "shear_modulus_gpa": 45.204, "electronic_dielectric_constant": 4.371, "hse06_gap_between_levels_at_gamma_ev": 4.966, "failures": [], "structure_from_the_learned_potential": {"cubic_cell_side_angstrom": 10.804, "positions_angstrom": {"Al": [[7.469, 0.726, 3.054], [6.028, 7.707, 8.36], [1.239, 0.038, 9.512], [6.691, 8.983, 0.335]], "La": [[7.069, 1.362, 10.615], [5.319, 6.141, 0.644]], "O": [[0.231, 9.631, 8.733], [6.193, 3.386, 5.624], [2.271, 8.875, 6.793], [7.213, 9.066, 7.715], [8.588, 10.272, 3.814], [1.695, 6.871, 2.588], [4.563, 1.688, 0.059], [9.627, 1.57, 5.698], [0.142, 3.189, 1.145], [4.998, 2.402, 7.768], [0.519, 3.606, 7.908], [7.466, 3.819, 7.914], [2.676, 4.345, 3.153], [3.811, 8.016, 4.603], [4.999, 8.399, 7.092], [2.506, 0.904, 8.719], [0.748, 3.612, 5.04], [4.38, 5.563, 5.898], [8.671, 2.989, 10.388], [3.258, 4.226, 8.098], [10.706, 5.036, 3.066], [6.978, 8.156, 1.907], [5.814, 8.035, 10.043], [5.547, 10.151, 1.041], [2.384, 1.74, 2.048], [6.398, 8.353, 4.474], [3.028, 2.883, 5.861], [0.104, 10.189, 2.511], [9.764, 9.729, 6.483], [6.7, 0.79, 6.118], [1.663, 6.395, 7.779], [2.008, 6.163, 5.194], [3.999, 7.618, 1.968], [10.792, 1.823, 3.334], [7.936, 2.285, 3.812], [5.546, 5.67, 3.211], [0.695, 8.791, 4.799], [9.543, 7.588, 8.287], [8.117, 6.36, 0.105], [3.201, 5.352, 0.689], [4.299, 10.635, 5.777], [10.644, 8.15, 0.834], [4.348, 2.234, 3.704], [7.588, 6.433, 5.655], [4.325, 6.433, 8.533], [1.607, 0.61, 4.899], [6.907, 6.162, 8.191], [8.288, 9.394, 10.459], [6.668, 4.243, 1.152], [9.037, 4.043, 5.932], [0.107, 1.292, 10.159], [5.538, 4.289, 9.623], [9.279, 7.603, 3.297], [6.311, 1.826, 2.012], [8.104, 4.78, 3.432], [8.388, 0.345, 1.516], [1.752, 10.368, 0.365], [0.564, 5.563, 10.597], [10.332, 6.566, 6.001], [2.029, 3.548, 10.204], [2.39, 7.642, 10.303], [8.303, 0.986, 8.335], [5.914, 10.77, 3.613], [3.374, 10.067, 2.88], [9.445, 5.09, 9.059]], "Zr": [[4.388, 0.983, 1.985], [0.333, 8.269, 6.977], [10.695, 3.403, 9.811], [6.463, 3.643, 3.055], [9.677, 3.445, 4.106], [4.842, 1.865, 5.762], [8.929, 9.913, 8.412], [7.571, 4.595, 9.951], [7.471, 6.695, 3.764], [2.02, 8.475, 1.138], [6.147, 9.66, 5.974], [10.326, 0.003, 4.69], [2.539, 5.638, 9.557], [3.537, 6.151, 3.713], [3.443, 7.137, 6.766], [0.23, 6.783, 4.062], [0.58, 1.136, 1.415], [3.547, 2.417, 9.288], [2.109, 2.465, 4.054], [8.714, 5.687, 7.09], [5.219, 8.976, 2.924], [1.745, 4.395, 6.608], [2.657, 9.731, 4.931], [7.979, 2.289, 6.618], [9.215, 9.265, 1.942], [5.404, 4.557, 7.541], [9.827, 6.915, 10.178], [1.403, 4.713, 1.573]]}}, "structure_relaxed_by_dft": {"cubic_cell_side_angstrom": 10.788, "positions_angstrom": {"Al": [[7.467, 0.721, 3.062], [6.004, 7.691, 8.345], [1.245, 0.035, 9.491], [6.701, 8.959, 0.331]], "La": [[7.059, 1.352, 10.601], [5.303, 6.13, 0.63]], "O": [[0.248, 9.589, 8.729], [6.157, 3.388, 5.597], [2.28, 8.877, 6.775], [7.209, 9.054, 7.71], [8.561, 10.241, 3.828], [1.693, 6.848, 2.574], [4.565, 1.684, 0.056], [9.625, 1.57, 5.705], [0.127, 3.183, 1.121], [4.981, 2.408, 7.749], [0.541, 3.661, 7.905], [7.442, 3.813, 7.905], [2.662, 4.334, 3.158], [3.807, 8.003, 4.592], [5.016, 8.385, 7.046], [2.515, 0.908, 8.707], [0.747, 3.626, 5.028], [4.326, 5.536, 5.854], [8.646, 2.984, 10.359], [3.262, 4.25, 8.089], [10.683, 5.022, 3.053], [6.961, 8.124, 1.899], [5.798, 8.04, 10.027], [5.582, 10.143, 1.051], [2.364, 1.739, 2.034], [6.392, 8.323, 4.449], [3.005, 2.856, 5.86], [0.117, 10.158, 2.531], [9.756, 9.714, 6.48], [6.675, 0.794, 6.134], [1.668, 6.43, 7.76], [1.989, 6.176, 5.179], [4.004, 7.594, 1.979], [10.771, 1.823, 3.324], [7.908, 2.269, 3.85], [5.539, 5.639, 3.206], [0.694, 8.774, 4.793], [9.521, 7.584, 8.264], [8.094, 6.364, 0.119], [3.195, 5.346, 0.682], [4.297, 10.599, 5.745], [10.635, 8.138, 0.838], [4.32, 2.214, 3.698], [7.543, 6.385, 5.658], [4.346, 6.447, 8.499], [1.596, 0.603, 4.901], [6.903, 6.155, 8.199], [8.299, 9.372, 10.455], [6.649, 4.221, 1.143], [9.019, 4.042, 5.927], [0.093, 1.283, 10.111], [5.51, 4.276, 9.608], [9.259, 7.589, 3.308], [6.307, 1.808, 2.026], [8.094, 4.761, 3.428], [8.419, 0.363, 1.533], [1.729, 10.363, 0.367], [0.57, 5.576, 10.58], [10.317, 6.544, 5.995], [2.024, 3.554, 10.198], [2.429, 7.644, 10.31], [8.286, 0.982, 8.326], [5.908, 10.75, 3.634], [3.357, 10.033, 2.828], [9.424, 5.096, 9.063]], "Zr": [[4.37, 0.983, 1.973], [0.348, 8.243, 6.971], [10.663, 3.392, 9.79], [6.448, 3.625, 3.067], [9.665, 3.442, 4.108], [4.824, 1.85, 5.758], [8.93, 9.897, 8.402], [7.54, 4.593, 9.948], [7.459, 6.674, 3.763], [2.037, 8.478, 1.166], [6.17, 9.649, 5.946], [10.313, 10.78, 4.703], [2.517, 5.66, 9.533], [3.536, 6.127, 3.707], [3.45, 7.153, 6.737], [0.233, 6.766, 4.054], [0.549, 1.131, 1.406], [3.546, 2.437, 9.275], [2.093, 2.453, 4.047], [8.71, 5.686, 7.091], [5.227, 8.962, 2.905], [1.768, 4.405, 6.581], [2.648, 9.712, 4.905], [7.966, 2.29, 6.61], [9.215, 9.241, 1.951], [5.401, 4.565, 7.513], [9.805, 6.918, 10.165], [1.403, 4.704, 1.558]]}}, "run_times": ["melt and quench on the learned potential PET-MAD-S 1.6 (with VASP's single points, to correct its pressure), 6 runs (99 atoms): 7,143 to 8,344 s each on 4 vCPUs (AMD EPYC).", "r²SCAN+rVV10 relaxation in VASP, 6 runs (99 atoms): 379 to 724 s each on 16 vCPUs (AMD EPYC, Intel Xeon).", "r²SCAN response to a field in VASP, 4 runs (99 atoms): 2,127 to 3,763 s each on 16 vCPUs (AMD EPYC).", "r²SCAN+rVV10 force constants in VASP, 4 runs (99 atoms): 648 to 845 s each on 16 vCPUs (AMD EPYC, Intel Xeon).", "r²SCAN+rVV10 elastic constants in VASP, 6 runs (99 atoms): 832 to 1,613 s each on 16 vCPUs (AMD EPYC, Intel Xeon).", "HSE06 levels in VASP, 4 runs (99 atoms): 295 to 524 s each on 16 vCPUs (AMD EPYC, Intel Xeon).", "r²SCAN optical spectrum in VASP, 4 runs (99 atoms): 562 to 1,600 s each on 16 vCPUs (Intel Xeon)."]}